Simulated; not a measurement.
{"formula": "InCrSn2Cl8", "space_group": "P-1", "property": "band gap", "method": {"name": "HSE06, without phonons or spin–orbit coupling, but for the values that name the coupling", "program": "dft", "known_error": "In our tests on 44 magnetic insulators of 3d metals, HSE06 missed the measured gap, mostly an edge of absorption, by 0.7 eV on average, and was usually too wide."}, "notes": ["The least direct gap is taken within one spin.", "Excitations within a partly filled d shell can absorb light far below this gap.", "That is with the moments along c, and is only an estimate, since a magnet's band edges may be other states in the two methods.", "Coordinates of k are in the reciprocal axes of the conventional cell.", "The remaining notes are on the crystal's structure and ground state.", "r²SCAN+U+rVV10 can choose the wrong magnetic order, or give one to a crystal that really has none."], "caution": "The crystal's structure or ground state is in some doubt; see the notes after the results.", "structure": {"cell": {"a": 6.346, "b": 6.501, "c": 8.179, "alpha": 89.26, "beta": 70.99, "gamma": 97.8}, "sites": [["In", "1a", 0, 0, 0], ["Cr", "1b", 0, 0, 0.5], ["Sn", "2i", 0.3593, 0.4599, 0.2733], ["Cl", "2i", 0.1013, 0.7115, 0.6142], ["Cl", "2i", 0.21, 0.2179, 0.6351], ["Cl", "2i", 0.2526, 0.5634, 0.0046], ["Cl", "2i", 0.3261, 0.0401, 0.245]], "relaxed_in": "r²SCAN+U+rVV10 (U = 1 eV on Cr)", "starting_structure": "a calculated one from the Alexandria database"}, "values": {"band_gap_eV": 2.67, "gap_type": "between opposite spins", "valence_top_at": "zone-boundary point k = (0, 0.5, 0.5)", "conduction_bottom_at": "zone-boundary point k = (0.5, 0, 0.5)", "least_direct_gap_eV": 2.74, "least_direct_gap_at": "zone-boundary point k = (0.5, 0, 0.5)", "band_gap_with_spin_orbit_eV": 2.67, "sizes_of_the_largest_moments_within_atomic_spheres_μB": {"Cr": 2.74}}, "ground_state": {"method": "r²SCAN+U+rVV10", "program": "dft", "energy_above_hull_meV_per_atom": 49, "band_gap_eV": 1.85, "band_gap_with_spin_orbit_eV": 1.85, "magnetic_order": "ferromagnetic", "kind_of_order_is_decided_in_this_method": false}, "notes_on_the_results": {"notes": ["The valence top is in the minority spin, and the conduction bottom in the other.", "Spin–orbit coupling doesn't change the gap in r²SCAN+U+rVV10 on this structure, and so is taken not to change HSE06's.", "The remaining notes are on the crystal's structure and ground state.", "The crystal's relaxation moved far from the starting structure.", "The magnetic order is undecided, since the lowest states are too close to rank with confidence.", "The gap depends on the order: in r²SCAN+U+rVV10 and on the same k-points, another state, with opposed spins and no net moment, has a gap that is 0.08 eV wider."]}, "run_times": {"this_property": ["HSE06 single point with band energies (12 atoms, 24 k-points, bands at 7 k-points, spin-polarised): 47 s on 16 vCPUs (Intel Xeon)."]}}